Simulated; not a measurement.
{"formula": "Ba3Al2N4", "space_group": "Pnna", "property": "phonon spectrum", "method": {"name": "harmonic phonons by finite displacements in r²SCAN", "program": "The DFT code for the forces and phonopy 4.13 for the interpolation, with our own scripts for the force constants and sums", "known_error": "In our tests of r²SCAN on insulators without moments, the highest optical frequency at Γ, without any longitudinal shift, was typically 1.3% from the measured one (91 crystals) and the entropy at 298 K 1.2% (62), with nine in ten within about 6 and 4%, but one soft polar mode was 30% too low."}, "notes": ["The force constants are from frozen waves at 8 distinct wavevectors, on a superlattice that is at least 12 Å across.", "The LO–TO splitting is from Born charges and ε∞ found by perturbation theory with r²SCAN.", "The optical frequencies at Γ are without the shift of the longitudinal modes.", "The sums over the modes are given whether or not the crystal survives to each temperature, and leave out anharmonicity and thermal expansion.", "An instability between the calculated wavevectors could be missed, as could a weak one to a uniform strain.", "The Debye temperature is that of a Debye spectrum with the same mean frequency, and can lie far from the usual one, which rests on the sound waves.", "The dispersion's lines are in the reciprocal axes of the conventional cell, and run from Γ up to the wave that doubles the primitive cell. A point with * is interpolated, which is least sure for the lowest branches, and can make a real mode imaginary. At ζ = 0 the longitudinal modes have their shift for that direction. Only the lowest and the highest modes are listed, and … stands for the rest.", "Wavevectors q are in the reciprocal axes of the conventional cell.", "The remaining notes are on the crystal's structure and ground state.", "The gap in r²SCAN is typically 20 to 30% too narrow, by our tests."], "structure": {"cell": {"a": 6.208, "b": 10.192, "c": 10.07}, "sites": [["Ba", "4c", 0.25, 0, 0.0925], ["Ba", "8e", 0.1174, 0.156, 0.4144], ["Al", "4c", 0.25, 0, 0.7682], ["Al", "4d", 0.6736, 0.25, 0.25], ["N", "8e", 0.0354, 0.0991, 0.6721], ["N", "8e", 0.1436, 0.6452, 0.633]], "relaxed_in": "r²SCAN", "starting_structure": "a calculated one from the Materials Project"}, "values": {"has_imaginary_modes": false, "highest_frequency_cm-1": 716, "optical_frequencies_at_gamma_cm-1": [27, 33, 43, 51, 54, 56, 60, 67, 70, 72, 75, 77, 77, 77, 85, 91, 92, 95, 96, 97, 101, 108, 111, 112, 112, 117, 120, 121, 124, 127, 129, 131, 136, 136, 141, 168, 169, 170, 170, 175, 185, 185, 191, 200, 219, 234, 253, 273, 275, 277, 284, 288, 290, 294, 332, 333, 334, 339, 347, 356, 358, 359, 372, 377, 380, 396, 399, 416, 420, 421, 425, 486, 488, 495, 496, 497, 498, 501, 509, 517, 530, 545, 546, 553, 560, 567, 567, 567, 571, 581, 584, 606, 607, 616, 622, 622, 646, 647, 656, 657, 658, 658, 661, 685, 694], "highest_longitudinal_frequency_at_gamma_cm-1": 716, "frequencies_at_zone_boundary_cm-1": {"q = (0, 0, 1/2)": [29, 29, 38, 38, 46, 46, 52, 52, 66, 66, 67, 67, 76, 76, 80, 80, 85, 85, 86, 86, 89, 89, 96, 96, 104, 104, 109, 109, 110, 110, 116, 116, 127, 127, 134, 134, 139, 139, 171, 171, 172, 172, 186, 186, 194, 194, 223, 223, 267, 267, 274, 274, 279, 279, 287, 287, 332, 332, 333, 333, 338, 338, 353, 353, 356, 356, 387, 387, 392, 392, 419, 419, 423, 423, 487, 487, 496, 496, 497, 497, 505, 505, 525, 525, 546, 546, 561, 561, 566, 566, 572, 572, 592, 592, 608, 608, 623, 623, 647, 647, 656, 656, 658, 658, 669, 669, 685, 685], "q = (0, 1/2, 0)": [31, 31, 34, 34, 49, 49, 53, 53, 67, 67, 73, 73, 75, 75, 80, 80, 87, 87, 92, 92, 99, 99, 101, 101, 101, 101, 115, 115, 117, 117, 121, 121, 130, 130, 138, 138, 158, 158, 162, 162, 176, 176, 185, 185, 197, 197, 226, 226, 233, 233, 249, 249, 276, 276, 299, 299, 304, 304, 309, 309, 316, 316, 358, 358, 396, 396, 400, 400, 406, 406, 409, 409, 457, 457, 460, 460, 494, 494, 496, 496, 506, 506, 519, 519, 537, 537, 564, 564, 565, 565, 600, 600, 607, 607, 608, 608, 619, 619, 636, 636, 650, 650, 658, 658, 661, 661, 712, 712], "q = (0, 1/2, 1/2)": [37, 37, 47, 47, 52, 52, 59, 59, 66, 66, 72, 72, 76, 76, 83, 83, 86, 86, 93, 93, 95, 95, 98, 98, 100, 100, 103, 103, 111, 111, 115, 115, 133, 133, 137, 137, 159, 159, 159, 159, 173, 173, 190, 190, 197, 197, 230, 230, 237, 237, 253, 253, 291, 291, 301, 301, 304, 304, 313, 313, 328, 328, 332, 332, 401, 401, 402, 402, 405, 405, 406, 406, 458, 458, 458, 458, 494, 494, 495, 495, 506, 506, 518, 518, 538, 538, 560, 560, 568, 568, 595, 595, 608, 608, 613, 613, 620, 620, 634, 634, 655, 655, 656, 656, 662, 662, 694, 694], "q = (1/2, 0, 0)": [37, 37, 48, 48, 56, 56, 58, 58, 59, 59, 78, 78, 80, 80, 84, 84, 86, 86, 90, 90, 100, 100, 103, 103, 103, 103, 107, 107, 113, 113, 119, 119, 129, 129, 132, 132, 139, 139, 168, 168, 177, 177, 182, 182, 202, 202, 206, 206, 251, 251, 258, 258, 276, 276, 279, 279, 315, 315, 336, 336, 339, 339, 351, 351, 359, 359, 376, 376, 388, 388, 423, 423, 429, 429, 492, 492, 495, 495, 510, 510, 513, 513, 523, 523, 546, 546, 557, 557, 574, 574, 584, 584, 584, 584, 603, 603, 616, 616, 629, 629, 654, 654, 665, 665, 665, 665, 679, 679], "q = (1/2, 0, 1/2)": [42, 42, 45, 45, 62, 62, 63, 63, 69, 69, 71, 71, 79, 79, 79, 79, 81, 81, 92, 92, 95, 95, 95, 95, 100, 100, 103, 103, 116, 116, 123, 123, 123, 123, 131, 131, 133, 133, 168, 168, 174, 174, 190, 190, 199, 199, 226, 226, 242, 242, 266, 266, 275, 275, 276, 276, 314, 314, 334, 334, 339, 339, 352, 352, 356, 356, 378, 378, 389, 389, 423, 423, 428, 428, 493, 493, 494, 494, 508, 508, 509, 509, 525, 525, 546, 546, 560, 560, 563, 563, 580, 580, 597, 597, 599, 599, 616, 616, 628, 628, 655, 655, 666, 666, 666, 666, 678, 678], "q = (1/2, 1/2, 1/2)": [50, 50, 54, 54, 63, 63, 65, 65, 67, 67, 72, 72, 75, 75, 80, 80, 82, 82, 84, 84, 98, 98, 103, 103, 107, 107, 109, 109, 115, 115, 123, 123, 134, 134, 136, 136, 157, 157, 160, 160, 189, 189, 192, 192, 203, 203, 210, 210, 242, 242, 245, 245, 278, 278, 296, 296, 304, 304, 306, 306, 309, 309, 316, 316, 401, 401, 405, 405, 407, 407, 410, 410, 458, 458, 461, 461, 499, 499, 499, 499, 511, 511, 516, 516, 541, 541, 555, 555, 565, 565, 585, 585, 606, 606, 608, 608, 629, 629, 642, 642, 651, 651, 652, 652, 660, 660, 672, 672], "q = (1/2, 1/2, 0)": [51, 51, 51, 51, 57, 57, 57, 57, 70, 70, 70, 70, 76, 76, 76, 76, 94, 94, 94, 94, 102, 102, 102, 102, 111, 111, 111, 111, 121, 121, 121, 121, 136, 136, 136, 136, 161, 161, 161, 161, 183, 183, 183, 183, 208, 208, 208, 208, 236, 236, 236, 236, 289, 289, 289, 289, 304, 304, 304, 304, 316, 316, 316, 316, 403, 403, 403, 403, 408, 408, 408, 408, 460, 460, 460, 460, 499, 499, 499, 499, 517, 517, 517, 517, 545, 545, 545, 545, 580, 580, 580, 580, 607, 607, 607, 607, 631, 631, 631, 631, 652, 652, 652, 652, 668, 668, 668, 668]}, "dispersion_cm-1": {"(ζ, 0, 0)": {"ζ = 0": [0, 0, 0, 27, 33, 45, 51, 54, 56, 60, 70, 70, 72, 75, 77, 77, 77, "…", 658, 658, 661, 688, 694], "ζ = 1/4*": [25, 33, 36, 44, 45, 52, 56, 57, 63, 65, 66, 67, 72, 77, 78, "…", 660, 666, 668, 680, 689], "ζ = 1/2": [37, 37, 48, 48, 56, 56, 58, 58, 59, 59, 78, 78, 80, 80, 84, 84, 86, 86, 90, 90, 100, 100, 103, 103, 103, 103, 107, 107, 113, 113, "…", 629, 629, 654, 654, 665, 665, 665, 665, 679, 679]}, "(0, ζ, 0)": {"ζ = 0": [0, 0, 0, 33, 34, 43, 53, 54, 56, 60, 67, 70, 72, 75, 77, 77, 82, "…", 658, 661, 685, 694, 716], "ζ = 1/4*": [17, 18, 36, 37, 46, 46, 50, 54, 56, 67, 69, 69, 74, 75, 77, "…", 659, 659, 672, 704, 715], "ζ = 1/2": [31, 31, 34, 34, 49, 49, 53, 53, 67, 67, 73, 73, 75, 75, 80, 80, 87, 87, 92, 92, 99, 99, 101, 101, 101, 101, 115, 115, 117, 117, "…", 636, 636, 650, 650, 657, 657, 661, 661, 712, 712]}, "(0, 0, ζ)": {"ζ = 0": [0, 0, 0, 27, 33, 43, 51, 54, 56, 60, 67, 70, 72, 75, 77, 77, 77, "…", 658, 658, 678, 685, 694], "ζ = 1/4*": [17, 19, 33, 36, 40, 43, 49, 54, 57, 59, 66, 68, 73, 76, 77, "…", 658, 658, 680, 680, 691], "ζ = 1/2": [29, 29, 38, 38, 46, 46, 52, 52, 66, 66, 67, 67, 76, 76, 80, 80, 85, 85, 87, 87, 89, 89, 96, 96, 104, 104, 109, 109, 110, 110, "…", 647, 647, 656, 656, 658, 658, 669, 669, 685, 685]}}, "density_of_states": {"bin_width_cm-1": 40, "percent_of_modes": [1, 12, 15, 7, 7, 4, 4, 6, 4, 4, 5, 1, 7, 4, 6, 5, 7, 1]}, "mean_frequency_cm-1": 314, "mean_frequency_by_element_cm-1": {"Ba": 96, "Al": 408, "N": 430}, "debye_temperature_of_the_mean_frequency_K": 602, "widest_gap_cm-1": 0, "zero_point_energy_meV_per_atom": 58.4, "vibrational_free_energy_meV_per_atom": {"50 K": 58, "100 K": 55, "200 K": 41, "298 K": 19, "600 K": -86, "1000 K": -281}, "vibrational_entropy_J_per_K_mol_atoms": {"50 K": 3.3, "100 K": 8.7, "200 K": 17.8, "298 K": 25.1, "600 K": 40.4, "1000 K": 52.6}, "isochoric_heat_capacity_J_per_K_mol_atoms": {"50 K": 5.6, "100 K": 10.2, "200 K": 16.4, "298 K": 19.8, "600 K": 23.4, "1000 K": 24.3}, "isochoric_specific_heat_at_298_K_J_per_g_K": 0.342, "mean_on_site_force_constant_N_per_m": {"Ba": 93, "Al": 308, "N": 178}, "rms_displacement_along_one_axis_at_298_K_Å": {"Ba": 0.101, "Al": 0.076, "N": 0.098}, "rms_displacement_along_one_axis_at_0_K_Å": {"Ba": 0.039, "Al": 0.045, "N": 0.061}, "rms_displacement_by_axis_at_298_K_Å": {"Ba": {"a": 0.097, "b": 0.106, "c": 0.098}, "Al": {"a": 0.079, "b": 0.071, "c": 0.079}, "N": {"a": 0.106, "b": 0.083, "c": 0.103}}}, "ground_state": {"method": "r²SCAN", "program": "dft", "energy_above_hull_meV_per_atom": 0, "magnetic_order": "none"}, "notes_on_the_results": {"notes": ["The zone's boundary is listed only where a wave doubles the cell. The softest mode there has 93% of its kinetic energy on Ba. Ba moves furthest.", "The spectrum has no gap wider than 6 cm⁻¹."]}, "run_times": {"this_property": ["r²SCAN single point, 130 runs: from 23 s (36 atoms, 64 k-points) to 3.1 min (72 atoms, 32 k-points) on 16 vCPUs, summing to 2.4 h.", "r²SCAN DFPT permittivity and Born charges with their ground state (36 atoms, 24 k-points, further k-points of its own for the field's response): 45 s on 16 vCPUs (AMD EPYC).", "phonopy, phonon spectrum and thermal properties from given force constants (36 atoms): 7 s on 4 vCPUs (AMD EPYC).", "phonopy, phonon density of states from given force constants (36 atoms): 3 s on 4 vCPUs (AMD EPYC).", "phonopy, phonon dispersion from given force constants (36 atoms): 2 s on 4 vCPUs (AMD EPYC).", "Together these used 39 vCPU-hours."]}}